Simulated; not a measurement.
{"formula": "ScPuI4", "space_group": "P2/m", "property": "band gap", "method": {"name": "HSE06, without phonons or spin–orbit coupling", "program": "dft", "known_error": "We have no test on such magnets, and in our tests on four magnetic dioxides of actinides HSE06 missed the measured gap by 0.3 eV on average."}, "notes": ["Whether the gap is direct is judged in the zone of the magnetic cell, which is twice as large as the crystal's primitive cell and folds its bands.", "HSE06 with spin–orbit coupling isn't set up here for magnets.", "Spin–orbit coupling, which is left out, splits a partly filled f shell, and may change this gap markedly.", "The remaining notes are on the crystal's structure and ground state.", "A partly filled 5f shell has several states in r²SCAN, and a calculation can end in one that is up to 0.1 eV per atom above the lowest, with another gap and another ranking of the magnetic orders. In our tests, r²SCAN's volumes for metals with moments on plutonium ran from 6% too small to 10% too large.", "The ground state's moments on plutonium are the spins alone, without the orbital moments that spin–orbit coupling brings. The real moments on plutonium, and their order, may be quite different, and in many such metals they vanish.", "DFT can miss strong correlation in the 5f bands of plutonium, so the real states at the Fermi level may be quite different.", "Without a U, r²SCAN+rVV10 can turn an insulating oxide or halide with moments into a metal.", "r²SCAN+rVV10 can give a metal moments that are too large, or that the real one lacks, and can choose the wrong order."], "caution": "The crystal's structure or ground state is in some doubt; see the notes after the results.", "structure": {"cell": {"a": 7.263, "b": 4.195, "c": 7.592, "beta": 107.51}, "sites": [["Sc", "1a", 0, 0, 0], ["Pu", "1e", 0.5, 0.5, 0], ["I", "2m", 0.2326, 0, 0.7338], ["I", "2n", 0.2301, 0.5, 0.2524]], "relaxed_in": "r²SCAN+rVV10", "starting_structure": "a calculated one from the Alexandria database"}, "values": {"band_gap_eV": 0.24, "gap_type": "indirect", "least_direct_gap_eV": 0.55, "band_gap_with_spin_orbit_eV": null}, "ground_state": {"method": "r²SCAN+rVV10", "program": "dft", "energy_above_hull_meV_per_atom": 32, "band_gap_eV": 0.0, "band_gap_with_spin_orbit_eV": 0.0, "magnetic_order": "antiferromagnetic", "kind_of_order_is_decided_in_this_method": false}, "notes_on_the_results": {"notes": ["The remaining notes are on the crystal's structure and ground state.", "The magnetic order is undecided, since the lowest states are too close to rank with confidence.", "Spin–orbit coupling takes the ground state's density of states at the Fermi level from 0.36 to 0.52 per eV per atom. So large a change may come from a sharp peak, and is then unreliable."]}, "run_times": {"this_property": ["HSE06 single point with band energies, 3 runs (12 atoms, 40 k-points, spin-polarised): from 36 min to 43 min (both of those: bands at 10 k-points) on 32 vCPUs (Intel Xeon), summing to 2.0 h.", "PBEsol+U single point, 2 runs (12 atoms, 6 k-points, spin-polarised): 15 s to 2.8 min each on 4 vCPUs (Intel Xeon).", "PBEsol+U search for the lowest filling of the orbitals (12 atoms, 6 k-points, spin-polarised, light settings): 96 s on 4 vCPUs (Intel Xeon).", "Together these used 65 vCPU-hours."]}}